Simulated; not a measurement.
{"formula": "YZrCo2", "space_group": "Amm2", "property": "relaxed structure and formation energy", "method": {"name": "r²SCAN", "program": "dft", "known_error": "On magnetic metals in our tests, it missed measured formation enthalpies by 0.08 eV per atom and volumes by 2% on average. Its competing phases and elements may have used any of our builds. Put on one zero, their energies agreed within 0.13 meV per atom in nine of ten, but about one magnetic run in fifty ended in another state."}, "notes": ["A learned potential took the relaxation's first steps, and DFT finished it. No distortion of lower symmetry was looked for, except any that an order of spins or orbitals brings, so the crystal may be unstable against one.", "The hull is built from a list of measured and predicted phases of these elements, in the same method. Most of those were relaxed by a learned potential and then loosely by DFT, which in a few left the potential's cell as it was.", "In our tests the cohesive energies of 22 transition metals missed by 0.4 eV per atom on average, and a compound carries its elements' errors in proportion.", "The states at the Fermi level are averaged over about 0.1 eV.", "A label such as Co1 counts that element's sites, in the structure's order.", "The formation energy is relative to hcp Y (ferromagnetic in r²SCAN, unlike the real metal; the moments lower that metal by about 40 meV per Y atom), ω-Zr (lower in r²SCAN than its usual form) and ferromagnetic fcc Co (lower in r²SCAN than its usual form).", "r²SCAN puts the magnetic metals Cr, Fe and Co too low in energy beside many of their compounds, so one that has been made can seem unstable, most of all where that element is among its competing phases. In our tests, the formation energies of CoSb, Co₂P, Zr₂Co, HfCo₂, FeGe, FeSi and Cr₃Si lay about 0.1 to 0.2 eV per atom above measured ones, but those of Pt's alloys with Cr or Fe (CrPt₃, FePt, FePt₃ and Fe₃Pt) lay about as far below.", "r²SCAN can give a metal moments that are too large, or that the real one lacks, and can choose the wrong order."], "caution": "Some of these results are doubtful; see the notes after them.", "values": {"formation_energy_eV_per_atom": -0.064, "energy_above_hull_meV_per_atom": 153, "cohesive_energy_eV_per_atom": 4.88, "band_gap_eV": 0.0, "states_at_fermi_level_per_eV_per_atom": 0.54, "unenhanced_sommerfeld_coefficient_mJ_per_K2_per_mol_of_atoms": 1.26, "density_g_per_cm3": 6.61, "volume_Å3_per_atom": 18.71, "magnetic_order": "antiferromagnetic", "kind_of_order_is_decided_in_this_method": true, "net_moment_μB_per_formula_unit": 0.0, "dimensions_of_bonding": 3, "is_polar": true, "nearest_neighbours_Å": {"Co–Co": 2.31, "Zr–Co": 2.68, "Y–Co": 2.82}, "neighbours": {"Y": "7 Co (4 at 2.82, 1 at 2.99 and 2 at 3.11 Å), 6 Zr (4 at 3.54 and 2 at 3.60 Å) and 4 Y (2 at 3.66 and 2 at 3.73 Å)", "Zr": "7 Co (4 at 2.68, 2 at 2.75 and 1 at 3.46 Å), 6 Y (4 at 3.54 and 2 at 3.60 Å) and 4 Zr (2 at 3.66 and 2 at 3.73 Å)", "Co1": "2 Co at 2.31 Å (105° apart), 4 Zr at 2.68 Å and 3 Y (1 at 2.99 and 2 at 3.11 Å)", "Co2": "2 Co at 2.31 Å (105° apart), 3 Zr (2 at 2.75 and 1 at 3.46 Å) and 4 Y at 2.82 Å"}, "lowest_mixture_of_other_formulas": [{"formula": "YCo", "space_group": "R-3m", "share_of_atoms": 0.5, "formation_energy_eV_per_atom": -0.116, "structure_is_from": "the Materials Project"}, {"formula": "ZrCo", "space_group": "Pm-3m", "share_of_atoms": 0.5, "formation_energy_eV_per_atom": -0.318, "structure_is_from": "the Materials Project"}], "energy_above_that_mixture_meV_per_atom": 153}, "structure": {"cell": {"a": 3.663, "b": 3.727, "c": 10.966}, "sites": [["Y", "2a", 0, 0, 0], ["Zr", "2b", 0.5, 0, 0.2823], ["Co", "2a", 0, 0, 0.727], ["Co", "2b", 0.5, 0, 0.5978]], "relaxed_in": "r²SCAN", "before_relaxation": {"source": "a calculated one from the Alexandria database", "space_group": "Amm2", "cell": {"a": 3.733, "b": 3.718, "c": 10.518}, "sites": [["Y", "2a", 0, 0, 0], ["Zr", "2b", 0.5, 0, 0.2847], ["Co", "2a", 0, 0, 0.7265], ["Co", "2b", 0.5, 0, 0.5907]]}}, "notes_on_the_results": {"notes": ["Another structure of this formula, one built by analogy with a form of TmZrCo₂, in space group Fm-3m, lies 106 meV per atom below the crystal. That structure has a formation energy of −0.171 eV per atom and 17.8 Å³ per atom, and is listed with 4 atoms in its primitive cell. On its own mesh of k-points, that structure's gap is zero in r²SCAN.", "In its magnetic order, a distortion strains the crystal by up to 0.4%, which is averaged out in the structure that is given."]}, "run_times": {"relaxation_and_ground_state": ["The learned potential PET-OMat, first guess at the structure, which DFT may not use (4 atoms): 7 s on 4 vCPUs (AMD EPYC).", "r²SCAN single point, 7 runs: from 13 s (4 atoms, 144 k-points, spin-polarised) to 80 s (8 atoms, 288 k-points, spin-polarised, light settings) on 4 vCPUs (Intel Xeon), summing to 4.5 min.", "r²SCAN single point, 8 runs (spin-polarised): from 6 s (8 atoms, 288 k-points, light settings) to 79 s (8 atoms, 1,404 k-points) on 16 vCPUs, summing to 3.9 min.", "r²SCAN relaxation, 4 runs (spin-polarised): from 6 s (4 atoms, 480 k-points, 3 steps) to 94 s (4 atoms, 2,808 k-points, 5 steps) on 16 vCPUs, summing to 3.0 min.", "r²SCAN single point with band energies (8 atoms, 1,404 k-points, bands at 382 k-points, spin-polarised): 2.6 min on 16 vCPUs (Intel Xeon).", "Together these used 2.8 vCPU-hours."]}}